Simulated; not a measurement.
{"title": "The residual resistivity of Al5W (space group P6_322) with Al on sites of W, 6.2 for each 100 of all its sites, which is 38% of its W sites", "composition, at.%": {"Al": 89.6, "W": 10.4}, "the perfect crystal": "Al5W (space group P6_322), P6_322 (182)", "series": ["The residual resistivity of Al5W (space group P6_322) with Al on sites of W", "The residual resistivity of Al5W (space group P6_322) with defects, about 6 for each 100 of all the crystal's sites", "The residual resistivity of aluminides with Al on sites of the other element, about 6 for each 100 of all the crystal's sites"], "method": "The Kubo–Greenwood formula, summed by our own script on the levels and velocities of plane-wave PAW DFT in VASP 6.6.1, in r²SCAN, PBEsol and LDA, all on structures that PBEsol relaxed at 400 eV on 2×2×2 k-points. Each method has one self-consistent run on each cell, on 8 other inequivalent k-points, at 400 eV, with a Gaussian smearing of 0.1 eV and the PBE PAW datasets Al and W. The runs have no spin, and no moments were tried. A periodic cell conducts perfectly by itself, so each one's conductivity, as a mean over directions, was summed with an added scattering rate η of 0.1 to 0.5 eV (a Lorentzian's half width), and fitted to 1/(ρ + aη) + cη. The result is the cells' mean ρ, and the extrapolation is our own. The atoms are at rest, so it leaves out phonons, as well as grain boundaries, surfaces, spin–orbit coupling and localisation beyond the cell.", "structures found by": "Three supercells of different shapes each had 160 Al and 32 W sites. In each, 12 random W atoms were replaced by Al. Each cell was shaken and relaxed on the learned potential PET-MAD, and PBEsol then relaxed its atoms and its cell. The disorder is frozen in, and wasn't annealed. We didn't calculate whether the crystal would hold so much, or would hold it in this form, so a real film may instead have other defects, clusters or a second phase.", "our tests": "We compared about 680 of our results with about 3 defects for each 100 sites, in PBEsol, with the dilute limit by another method and program, which they needn't match exactly. In hosts with ample carriers, about 530 defects with no spin gave a median of 0.99 times that limit, with four fifths between 0.78 and 1.22 times, and all between 0.3 and 2.5. Another 70 weak scatterers, whose limit is under 5 µΩ·cm, gave 0.8 to 2.3 times, and 34 that were run with spin 0.2 to 1.9. In semimetals and other hosts with few carriers, 46 gave 0.1 to 3.3 times. That leaves out the cases that we call unresolved and ten whose guests lay in another place, and no larger amount was compared. The functionals share these errors, so their spread is no bound on them.", "lab check": "This method narrowly passed its lab check on crystals. r²SCAN (or PBEsol, for three with moments) was off by a factor of 1.32 on average, where our limit for passing is 1.35, against the measured residual resistivities of 21 crystals with 2 to 26% of vacancies or solutes. It gave 0.6 to 1.3 times the measured value, but 3.5 times for one nitride whose perfect crystal is unstable. It put in the right order all ten pairs that differ only in amount, and whose measured values differ by over 20%. None had interstitials or exchanged atoms, and none was of NiAl, TiN, Ru, Mo, Rh or Ir.", "results": {"r²SCAN": {"the residual resistivity, in µΩ·cm": 93.8, "the same from each cell alone, µΩ·cm": [99.7, 95.7, 85.9], "the same from η of 0.2 to 0.6 eV, µΩ·cm": 96.2, "the same for the perfect crystal, which should give zero, µΩ·cm": 1.3, "states at the Fermi level, per eV and atom": 0.34, "the perfect crystal's states there": 0.16}, "PBEsol": {"the residual resistivity, in µΩ·cm": 92.3, "the same from each cell alone, µΩ·cm": [99.0, 92.4, 85.6], "the same from η of 0.2 to 0.6 eV, µΩ·cm": 94.6, "the same for the perfect crystal, which should give zero, µΩ·cm": 1.6, "states at the Fermi level, per eV and atom": 0.36, "the perfect crystal's states there": 0.17}, "LDA": {"the residual resistivity, in µΩ·cm": 92.4, "the same from each cell alone, µΩ·cm": [99.6, 91.7, 85.9], "the same from η of 0.2 to 0.6 eV, µΩ·cm": 94.6, "the same for the perfect crystal, which should give zero, µΩ·cm": 1.6, "states at the Fermi level, per eV and atom": 0.36, "the perfect crystal's states there": 0.17}}, "the methods' range, as % of their mean": 2, "the resistivity over the number of defects for each 100 of all the sites, µΩ·cm": {"r²SCAN": 15, "PBEsol": 15, "LDA": 15}, "each element's rough share of the states at the Fermi level within the atoms' spheres, in r²SCAN, %": {"Al": 47, "W": 53}, "the relaxed cells, in PBEsol": {"density, g/cm³": 4.63, "the perfect crystal's density, g/cm³": 5.83, "swelling over the perfect crystal with as many sites, % by volume (unsure by 0.5 points or more)": 2.8, "the largest principal strain of any cell against the perfect crystal, at equal volumes, % (unsure by up to 2 points)": 1.7, "rms move of the atoms from their sites, Å": 0.06, "shortest and typical distance from an atom of the first element to the nearest of the second, Å": {"W–W": [4.82, 4.86], "W–Al": [2.71, 2.74], "Al–Al": [2.69, 2.74]}}, "the first cell": {"vectors, Å": [[4.884, -8.452, -9.04], [4.866, -8.452, 9.03], [-14.671, -8.479, 0.015]], "atoms, Å": [["Al", -7.33, -12.61, -2.25], ["Al", -2.47, -21.14, 2.24], ["Al", -7.34, -9.87, -2.25], ["Al", -4.96, -11.33, -6.76], ["Al", -1.67, -19.72, -0.01], ["Al", -8.16, -11.25, -4.53], ["Al", -5.7, -12.78, -4.5], ["Al", 0.73, -21.1, 0.01], ["Al", -4.07, -18.39, 0.01], ["Al", -5.69, -9.92, -4.52], ["Al", -9.76, -8.48, -2.26], ["Al", -4.9, -17.0, 2.28], ["Al", -4.93, -14.11, 6.75], ["Al", -2.45, -15.54, 2.26], ["Al", -4.11, -15.48, -0.03], ["Al", -5.77, -15.51, 4.57], ["Al", -3.28, -16.89, 4.51], ["Al", -1.71, -16.91, -0.02], ["Al", -6.53, -14.11, 0.03], ["Al", -3.31, -14.16, 4.54], ["Al", -4.92, -14.11, 2.29], ["Al", -2.48, -21.15, -2.25], ["Al", -7.4, -12.66, 2.31], ["Al", -2.46, -18.35, -2.25], ["Al", -4.91, -11.25, 2.29], ["Al", -6.5, -11.27, 0.05], ["Al", -8.18, -11.25, 4.56], ["Al", -5.68, -12.68, 4.57], ["Al", -4.14, -12.68, 0.02], ["Al", -8.99, -9.92, 0.02], ["Al", -5.73, -9.91, 4.56], ["Al", -4.84, -16.96, -2.23], ["Al", -9.7, -8.44, 2.23], ["Al", -4.87, -14.09, -2.25], ["Al", -7.37, -7.09, 2.25], ["Al", -8.94, -6.99, -0.03], ["Al", -5.72, -15.53, -4.58], ["Al", -3.22, -16.94, -4.51], ["Al", -6.54, -8.45, 0.01], ["Al", -1.64, -22.55, -0.02], ["Al", -3.27, -14.17, -4.56], ["Al", -4.92, -8.49, -2.25], ["Al", -0.1, -16.91, 2.25], ["Al", -4.88, -5.73, -2.24], ["Al", 2.37, -15.51, 2.25], ["Al", 0.82, -15.52, 0.0], ["Al", -0.86, -15.5, 4.52], ["Al", -3.26, -8.43, -4.48], ["Al", 3.25, -16.91, -0.04], ["Al", -1.68, -14.09, 0.01], ["Al", 1.6, -14.11, 4.53], ["Al", -2.56, -12.73, 6.77], ["Al", -2.43, -12.67, 2.28], ["Al", 2.34, -18.29, -2.26], ["Al", -0.08, -11.3, 2.27], ["Al", -1.66, -11.23, 0.02], ["Al", -3.27, -11.28, 4.53], ["Al", -0.77, -12.72, 4.52], ["Al", 0.71, -12.68, 0.06], ["Al", -4.08, -9.91, 0.0], ["Al", -0.86, -9.89, 4.49], ["Al", -0.08, -11.29, 6.79], ["Al", -0.04, -16.92, -2.26], ["Al", -4.92, -8.55, 2.28], ["Al", -0.05, -14.17, -2.27], ["Al", -2.44, -7.09, 2.26], ["Al", -4.02, -7.09, -0.02], ["Al", -0.86, -15.49, -4.51], ["Al", -3.29, -8.41, 4.5], ["Al", -1.66, -8.52, -0.02], ["Al", -6.49, -5.67, -0.05], ["Al", 1.54, -14.09, -4.5], ["Al", -4.91, -5.71, 2.23], ["Al", -2.53, -12.75, -2.25], ["Al", -2.53, -12.73, -6.78], ["Al", -2.53, -9.86, -2.25], ["Al", 0.01, -11.27, -6.78], ["Al", 3.23, -19.74, 0.02], ["Al", -3.29, -11.27, -4.46], ["Al", -0.85, -12.68, -4.55], ["Al", -4.11, -4.26, -0.01], ["Al", 0.79, -18.37, -0.01], ["Al", -0.86, -9.92, -4.49], ["Al", -2.52, -9.9, -6.73], ["Al", -0.09, -11.32, -2.26], ["Al", -0.03, -8.45, -2.27], ["Al", 0.02, -8.5, -6.77], ["Al", -0.03, -5.66, -2.26], ["Al", 2.49, -7.06, -6.77], ["Al", 5.76, -15.48, -0.03], ["Al", -0.85, -7.05, -4.53], ["Al", 1.65, -8.46, -4.56], ["Al", 8.11, -16.95, -0.05], ["Al", 3.3, -14.13, -0.05], ["Al", 1.59, -5.63, -4.51], ["Al", 4.9, -14.09, 2.21], ["Al", 2.44, -7.01, -2.23], ["Al", -2.45, -4.28, -2.24], ["Al", 2.36, -12.72, 2.25], ["Al", 2.41, -9.8, 6.76], ["Al", 4.96, -11.23, 2.24], ["Al", 3.25, -11.32, 0.01], ["Al", 1.62, -11.24, 4.57], ["Al", 4.07, -12.64, 4.46], ["Al", 5.7, -12.67, -0.04], ["Al", 0.82, -9.86, -0.01], ["Al", 4.07, -9.84, 4.52], ["Al", 2.42, -9.84, 2.29], ["Al", 4.9, -11.23, 6.75], ["Al", 4.84, -16.85, -2.28], ["Al", -0.1, -8.44, 2.27], ["Al", 4.88, -14.13, -2.26], ["Al", 2.44, -6.98, 2.28], ["Al", 0.85, -7.04, 0.1], ["Al", -0.89, -6.99, 4.52], ["Al", 1.59, -8.41, 4.54], ["Al", 3.27, -8.49, 0.03], ["Al", -1.62, -5.66, 0.03], ["Al", 1.57, -5.62, 4.55], ["Al", 2.41, -12.72, -2.26], ["Al", -2.42, -4.2, 2.24], ["Al", 2.45, -9.86, -2.27], ["Al", -0.06, -2.85, 2.22], ["Al", -1.69, -2.77, -0.04], ["Al", 1.65, -11.27, -4.56], ["Al", 4.11, -12.68, -4.55], ["Al", 0.8, -4.26, 0.03], ["Al", 5.64, -18.35, 0.02], ["Al", 4.05, -9.86, -4.6], ["Al", 4.93, -11.3, -2.29], ["Al", -12.17, -12.68, -2.25], ["Al", -7.27, -21.11, 2.24], ["Al", -12.15, -9.85, -2.22], ["Al", -4.89, -19.75, 2.26], ["Al", -6.54, -19.68, 0.01], ["Al", -8.16, -19.74, 4.49], ["Al", -10.56, -12.72, -4.52], ["Al", -4.13, -21.16, 0.0], ["Al", -8.93, -18.28, 0.04], ["Al", -5.74, -18.39, 4.53], ["Al", -9.79, -16.84, 6.79], ["Al", -9.71, -16.87, 2.3], ["Al", -9.78, -14.1, 6.79], ["Al", -7.38, -15.52, 2.29], ["Al", -8.98, -15.46, 0.03], ["Al", 4.01, -7.0, 4.5], ["Al", -8.13, -16.98, 4.57], ["Al", -6.55, -16.87, 0.09], ["Al", -11.37, -14.17, 0.06], ["Al", -8.14, -14.15, 4.53], ["Al", -7.27, -21.18, -2.26], ["Al", 2.44, -4.28, 2.27], ["Al", -7.3, -18.33, -2.25], ["Al", -9.74, -11.29, 2.27], ["Al", -11.41, -11.27, -0.02], ["Al", 6.49, -11.26, -4.55], ["Al", -10.57, -12.65, 4.5], ["Al", -8.99, -12.72, 0.01], ["Al", 0.81, -1.45, -0.03], ["Al", -5.72, -18.33, -4.5], ["Al", -12.2, -9.86, 2.24], ["Al", -9.78, -16.92, -2.26], ["Al", 4.83, -8.41, -6.81], ["Al", -9.76, -14.09, -2.25], ["Al", -7.33, -15.45, -6.79], ["Al", -4.05, -23.97, 0.03], ["Al", -10.59, -15.45, -4.51], ["Al", -8.14, -16.95, -4.52], ["Al", -11.42, -8.43, -0.01], ["Al", 8.14, -14.14, 0.01], ["Al", -8.16, -14.13, -4.55], ["Al", -7.28, -15.49, -2.25], ["W", -2.46, -18.32, 2.25], ["W", -4.91, -11.31, -2.25], ["W", -7.33, -7.07, -2.25], ["W", -7.34, -9.88, 2.28], ["W", -0.04, -19.73, -2.24], ["W", -4.89, -14.12, -6.82], ["W", -2.47, -15.53, -2.28], ["W", -0.05, -14.14, 2.27], ["W", -2.42, -7.06, -2.24], ["W", -2.51, -9.88, 2.27], ["W", 2.42, -15.46, -2.28], ["W", -0.04, -5.65, 2.3], ["W", 7.32, -15.48, -2.28], ["W", 2.43, -9.85, -6.83], ["W", -7.32, -18.32, 2.3], ["W", -9.77, -11.32, -2.26], ["W", -9.77, -14.09, 2.3], ["W", -7.36, -15.52, 6.8], ["W", -4.92, -19.73, -2.23], ["W", -4.9, -22.54, 2.24]]}, "run_times": ["relaxations with the learned potential PET-MAD, and not DFT, 4 runs (192 atoms): 21 to 33 s each on 4 vCPUs (Intel Xeon).", "PBEsol relaxation, in VASP, 4 runs (192 atoms): 365 to 671 s each on 32 vCPUs (AMD EPYC, Intel Xeon).", "r²SCAN single point with optical matrix elements, in VASP, 6 runs (192 atoms): 872 to 2,125 s each on 32 vCPUs (AMD EPYC).", "PBEsol single point with optical matrix elements, in VASP, 6 runs (192 atoms): 641 to 867 s each on 32 vCPUs (AMD EPYC, Intel Xeon).", "LDA single point with optical matrix elements, in VASP, 6 runs (192 atoms): 527 to 856 s each on 32 vCPUs (AMD EPYC, Intel Xeon)."]}